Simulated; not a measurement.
{"formula": "CsNH2", "space_group": "P1", "property": "relaxed structure and formation energy", "method": {"name": "r²SCAN", "program": "dft", "known_error": "On compounds other than oxides and halides in our tests, it missed measured formation enthalpies by 0.06 eV per atom and volumes by 1.6% on average. Its competing phases and elements may have used any of our builds. Put on one zero, their energies agreed within 0.13 meV per atom in nine of ten, but about one magnetic run in fifty ended in another state."}, "notes": ["DFT took every step of the relaxation. No distortion of lower symmetry was looked for, except any that an order of spins or orbitals brings, so the crystal may be unstable against one.", "The hull is built from a list of measured and predicted phases of these elements, in the same method. Most of those were relaxed by a learned potential and then loosely by DFT, which in a few left the potential's cell as it was.", "The formation energy leaves out zero-point energy, which matters with so much hydrogen, and in our tests those of compounds rich in N–H bonds lay 0.06 to 0.19 eV per atom below their measured enthalpies.", "A label such as H1 counts that element's sites, in the structure's order.", "The formation energy is relative to bcc Cs, N₂ molecules and H₂ molecules.", "The gap in r²SCAN is typically 20 to 30% too narrow, by our tests."], "caution": "Some of these results are doubtful; see the notes after them.", "structure": {"cell": {"a": 4.169, "b": 4.366, "c": 4.597, "alpha": 80.49, "beta": 68.07, "gamma": 77.4}, "sites": [["Cs", "1a", 0, 0, 0], ["N", "1a", 0.5701, 0.3892, 0.6337], ["H", "1a", 0.4358, 0.4841, 0.4837], ["H", "1a", 0.732, 0.5489, 0.5959]], "relaxed_in": "r²SCAN", "before_relaxation": {"source": "a calculated one from the Open Quantum Materials Database", "space_group": "P1", "cell": {"a": 4.301, "b": 4.657, "c": 4.718, "alpha": 76.38, "beta": 65.69, "gamma": 66.64}, "sites": [["Cs", "1a", 0, 0, 0], ["N", "1a", 0.5094, 0.3533, 0.645], ["H", "1a", 0.3439, 0.4484, 0.5141], ["H", "1a", 0.6784, 0.4864, 0.5536]]}}, "values": {"formation_energy_eV_per_atom": -0.394, "energy_above_hull_meV_per_atom": 10, "cohesive_energy_eV_per_atom": 2.93, "band_gap_eV": 2.34, "gap_is_direct": false, "least_direct_gap_eV": 2.47, "density_g_per_cm3": 3.28, "volume_Å3_per_atom": 18.86, "magnetic_order": "none", "dimensions_of_bonding": 3, "is_polar": true, "nearest_neighbours_Å": {"N–H": 1.02, "Cs–N": 2.99}, "neighbours": {"Cs": "5 N (4 at 2.99 to 3.37 and 1 at 3.80 Å) [distorted CsN₅ square pyramid; 1 more N at 4.36 Å]", "N": "2 H at 1.02 and 1.03 Å (102° apart) and 5 Cs (4 at 2.99 to 3.37 and 1 at 3.80 Å)", "H1": "1 N at 1.03 Å", "H2": "1 N at 1.02 Å"}, "lowest_mixture_of_other_formulas": [{"formula": "Cs3(NH3)2(NH2)3", "space_group": "I2_13", "share_of_atoms": 0.652, "formation_energy_eV_per_atom": -0.395, "structure_is_by_analogy": true}, {"formula": "CsH", "space_group": "Fm-3m", "share_of_atoms": 0.217, "formation_energy_eV_per_atom": -0.26, "structure_is_from": "the Materials Project"}, {"formula": "CsN2", "space_group": "Immm", "share_of_atoms": 0.13, "formation_energy_eV_per_atom": -0.231, "structure_is_from": "our own calculations"}], "energy_above_that_mixture_meV_per_atom": -50, "lower_form_from_a_second_start": {"space_group": "Cm", "cell": {"a": 8.217, "b": 3.951, "c": 4.382, "beta": 90.24}, "sites": [["Cs", "2a", 0, 0, 0], ["N", "2a", 0.3386, 0, 0.4531], ["H", "4b", 0.2642, 0.2013, 0.501]]}}, "measured": ["Measured on CsNH2 (tetragonal, P4/nmm): density 3.6 g/cm³.", "Measured on CsNH2 (P4/nmm): density 3.7 g/cm³.", "Measured on CsNH2 (tetragonal, P4/nmm): density 3.7 g/cm³ (298 K).", "Measured on CsNH2 (P4/nmm): formation enthalpy -118.4 kJ/mol, or -0.3068 eV/atom (powder, 298.15 K, National Bureau of Standards selected thermochemical value).", "Measured on CsNH2 (P4/nmm): formation enthalpy -28.2 kcal/mol, or -0.306 eV/atom (298 K).", "Measured on CsNH2 (P4/nmm): formation enthalpy -118.4 kJ/mol (single crystal, 298 K)."], "notes_on_the_results": {"notes": ["Started from a learned potential's guess instead, DFT relaxes the crystal into another form, with space group Cm and 17.78 Å³ per atom, which is 5 meV per atom lower.", "Neighbours in that form: Cs has 6 N at 3.10 to 3.68 Å [CsN₆ trigonal prism]. N has 2 H at 1.03 Å (102° apart) and 6 Cs at 3.10 to 3.68 Å. H has 1 N at 1.03 Å. The shortest Cs–Cs distance is 3.95 Å.", "In that form the strongest bonds, judged by their lengths, form layers, but the longer bonds between those add up to enough for the network to count as three-dimensional. They wouldn't if all were about 0.1 Å longer, so calling it three-dimensional says little about how firmly the layers hold.", "The other values and the later notes are of the crystal, and not of that form.", "The crystal lies 10 meV per atom above another structure of this formula, one built by analogy with a form of RbNH₂, in space group P2_1/m. That structure has a formation energy of −0.405 eV per atom and 17.7 Å³ per atom, and is listed with 8 atoms in its primitive cell. On its own mesh of k-points, that structure's gap is 2.6 eV in r²SCAN.", "No moments survive from a start with parallel spins.", "The band gap is indirect, from the zone-boundary point k = (0.5, 0, 0.5) to Γ. The least direct gap lies at Γ. Here k is in the reciprocal axes of the conventional cell."]}, "run_times": {"relaxation_and_ground_state": ["The learned potential PET-MAD, first guess at the structure, which DFT may not use (4 atoms): 13 s on 4 vCPUs (AMD EPYC).", "r²SCAN single point, 3 runs (4 atoms): from 9 s (120 k-points, spin-polarised) to 15 s (540 k-points) on 4 vCPUs (Intel Xeon), summing to 34 s.", "r²SCAN relaxation, 5 runs (4 atoms): from 5 s (80 k-points, 2 steps) to 31 s (120 k-points, 16 steps) on 4 vCPUs (Intel Xeon), summing to 70 s.", "r²SCAN relaxation (4 atoms, 560 k-points, 2 steps): 15 s on 16 vCPUs (Intel Xeon).", "r²SCAN single point with band energies, 2 runs (4 atoms, 140 k-points): 7 s (bands at 14 k-points) and 13 s (bands at 385 k-points) on 4 vCPUs (Intel Xeon).", "Together these used 13 vCPU-minutes."]}}